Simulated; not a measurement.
{"what": "Modifying a surface, as before an etch: added I, on bare Al(100)", "coverage": "4 I atoms in the cell, which is 3.1 per nm², or 1/4 for each (1×1) cell of the unreconstructed face", "series": "The coverage changes, through 1, 4, 8, 12 and 16 in the cell.", "method": "Plane-wave PAW DFT in our DFT code, with a smooth cutoff centred on 570 eV, a Γ-centred 3×3 mesh, a dipole correction, and Gaussian smearing of 0.2 eV, extrapolated to zero. Slabs and gases were relaxed in r²SCAN+rVV10. RPBE and rev-vdW-DF2 are single points on the r²SCAN+rVV10 structures and lattice, and of those only rev-vdW-DF2 has dispersion. The cell keeps the untreated lattice, so a modified layer can be strained. Energies have no zero-point, thermal or spin–orbit terms, and none is a barrier. Each slab's energy had a search for lower electronic states, spin-polarised ones included. Each gas is the lowest of a few shapes, in each functional's own lowest spin, which needn't be the measured ground state.", "starting_surface": "Al₈₀, over 127.3 Å². The slab was cut from the bulk crystal, with 5 atomic layers. The lowest 2 are held at the bulk's places.", "search": "Basin hopping with short anneals, on the learned potentials PET-MAD-XS and PET-MAD-S (1.6), which have no spin, tried 9,326 structures, with the added atoms on the surface, in its bonds and beneath it. From the lowest, 200 more were tried on another learned potential. The lowest structures with other added elements were also tried here, first on a learned potential. The structure shown was missed by this coverage's own search, and made from the lowest with another element in the added one's place. The surface's own atoms could move, but none was added or lost. A structure didn't count if a molecule had come off, if two like added atoms had bonded, if one lay among the held atoms, or if it stood over 6 Å above the starting top. DFT calculated 21 of them and relaxed 16, with PET-MAD-S choosing the optimiser's steps. DFT ranked them without spin, apart from the few that had a search for lower states. The lowest in this cell needn't be the real surface's form, nor one that it can reach.", "known_errors": "This kind's check against measurements passed for structures, and missed for energies and levels. In r²SCAN+rVV10, 25 bond lengths of adatoms on metals, Si and Ge were off by a mean 1.3% (0.03 Å), and the commonest site was right in all 30 layers, though for I on Ni(100) the lowest structure was a rebuilt one, and not the measured overlayer. It overbound H, O, Cl and I on metals by a mean 12% of the bond to the free atom (0.41 eV in 14 cases, against a mark of 8%), and by 28% in the four with a halogen. On those 14, rev-vdW-DF2 erred by 12% and RPBE by 5%. They take the lowest calculated coverage, which can be below the measured one. In r²SCAN+rVV10, eight changes of a work function, ionisation energy or electron affinity were off by a mean 38% (0.51 eV, against a mark of 25%), and 11 of 12 measured signs were right. The largest error was 87% (2.6 eV), for O on diamond, where the search found a rebuilt layer that the real surface needn't have. Against nine measured enthalpies of reactions among main-group gases, the bare electronic energies were off by a mean 2% (0.16 eV) in r²SCAN+rVV10, 8% in RPBE, 5% in rev-vdW-DF2 and 2% in HSE06. Against four of tungsten's fluorides, which also lack spin–orbit coupling, r²SCAN+rVV10 overbound by a mean 7% (0.9 eV). Removal energies haven't been checked against measurements, and aren't etch rates. They can jump by several eV between coverages, with how well the hole heals. Of about 1,600 whose remaining atoms another calculation also reached, a fifth were over 10% lower with the rest in its lowest known form. RPBE's removal energies can be far below the others'. In one test each on Si, TiN and HfO₂, relaxing the slabs in RPBE at its own volume raised them by 1, 5 and 19% (up to 0.65 eV), which closed under a fifth of that difference. A second search, twice as hard and from another seed, ended over 0.05 eV a cell above or below the first in 3 of 78 plain overlayers, and in 33 of 76 rebuilt layers. Those 33 differed by a median 3% of the mean reaction energy (0.04 eV), and four by over 10%. On the same structures and one k-point, VASP differed from our DFT code by a mean 0.7% in both 173 reaction energies (0.01 eV) and 100 removal energies (0.03 eV). Lower structures can still have been missed. A rebuilt layer's shift of levels depends on the structure that its search ended in, which all the methods share. In 76 such layers a second search moved it by a mean 22% (0.24 eV) in r²SCAN+rVV10, and by up to 2 eV, with a change of sign. It moved 78 plain overlayers' shifts by a mean 4%, and seven of those by 0.05 to 0.5 eV.", "lowest_structure_in_r²SCAN+rVV10": "Back bonds broken in the cell: 13. Added atoms that lie beneath a neighbour: 0. Atoms other than H, N, O, S and halogens that lie over 1.2 Å from the starting places that they best match: 2 Al (up to 4.8 Å; 2 lifted by over 1.5 Å, and at most 1.6). New bonds among the surface's own atoms: 6 Al–Al.", "reaction_energies_eV (negative is downhill)": [{"reaction": "1/2 I₂(g) → I(surface)", "mean_from_the_starting_surface": {"r²SCAN+rVV10": -1.58, "RPBE": -1.13, "rev-vdW-DF2": -1.42}, "methods_on_its_sign": "they agree", "mean_from_1_to_4_in_the_cell": {"r²SCAN+rVV10": -1.62, "RPBE": -1.18, "rev-vdW-DF2": -1.45}}, {"reaction": "I(g) → I(surface)", "mean_from_the_starting_surface": {"r²SCAN+rVV10": -2.62, "RPBE": -2.13, "rev-vdW-DF2": -2.54}, "methods_on_its_sign": "they agree"}, {"reaction": "HI(g) → I(surface) + 1/2 H₂(g)", "mean_from_the_starting_surface": {"r²SCAN+rVV10": -1.53, "RPBE": -1.09, "rev-vdW-DF2": -1.41}, "methods_on_its_sign": "they agree"}], "taking_off_an_atom": {"about": "The energy to take one atom of the surface into the gas, alone or with ligands from within 5 Å. PET-MAD-S ranked up to 12 unlike atoms that have enough within that reach, mostly with only their own and the nearest others, and DFT relaxed what the easiest of those left behind. That had no further search, so each value is an upper bound on its reaction's energy in this cell. A lone atom was taken from a modified site. Bonds and moves are net changes, since a like atom can drop into the hole. Only these products were tried.", "from_this_surface": [{"leaves_as": "AlI(g)", "its_unpaired_electrons_in_r²SCAN+rVV10": 0, "energy_eV": {"r²SCAN+rVV10": 2.46, "RPBE": 1.56, "rev-vdW-DF2": 1.95}, "methods_on_the_sign": "they agree", "bonds_cut": {"Al–Al": 4}, "its_ligands": "It had 1 of its 1 ligand already.", "atoms_tried": 12, "largest_move_of_the_rest_Å": 0.31}, {"leaves_as": "AlI₃(g)", "its_unpaired_electrons_in_r²SCAN+rVV10": 0, "energy_eV": {"r²SCAN+rVV10": 2.21, "RPBE": 0.84, "rev-vdW-DF2": 1.89}, "methods_on_the_sign": "they agree", "bonds_cut": {"Al–Al": 4, "Al–I": 4}, "its_ligands": "It had 1 of its 3 ligands, and took 2 from other atoms.", "atoms_tried": 1, "largest_move_of_the_rest_Å": 0.17, "with_the_rest_in_its_lowest_known_form": {"about": "Another calculation reached a lower structure of the remaining atoms, by taking Al off the surface with added I (1 in the cell). Getting there from this one may take several hops, which weren't calculated.", "energy_eV": {"r²SCAN+rVV10": 2.05, "RPBE": 0.86, "rev-vdW-DF2": 1.62}}}], "from_the_starting_surface": [{"leaves_as": "Al(g)", "its_unpaired_electrons_in_r²SCAN+rVV10": 1, "energy_eV": {"r²SCAN+rVV10": 4.15, "RPBE": 3.53, "rev-vdW-DF2": 3.69}, "methods_on_the_sign": "they agree", "bonds_cut": {"Al–Al": 8}, "atoms_tried": 1, "largest_move_of_the_rest_Å": 0.09}]}, "the_modified_layer": {"about": "All in r²SCAN+rVV10, as means over each group. For the surface's own atoms, two numbers are the values before and after the modification. Bonds are judged by distance. A back bond joins two of the starting surface's atoms, other than H and terminal groups, and counts as broken once it's 25% longer or another atom has gone into it. ICOHP (more negative for a stronger covalent bond, and not a bond energy) and the bond order ICOBI come from our DFT code's own, still provisional projection, and compare only between bonds of the same elements. Bader's charges are left out where their basins are in doubt. Löwdin's depend on the projection, and show only trends.", "added_atoms": [{"atoms": "2 I, bonded to 2 Al", "height_over_those_Å": 2.14, "Bader_charge_e": -0.74, "Löwdin_charge_e": 0.05, "I–Al": {"length_Å": 2.742, "range_Å": [2.66, 2.85], "ICOHP_eV": -3.38, "ICOBI": 0.57}}, {"atoms": "2 I, bonded to 1 Al", "height_over_those_Å": 2.48, "Bader_charge_e": -0.73, "Löwdin_charge_e": -0.1, "I–Al": {"length_Å": 2.485, "ICOHP_eV": -6.34, "ICOBI": 1.08}}], "lowest_and_highest_added_atom_over_the_starting_top_Å": [2.01, 4.09], "mean_distance_to_the_nearest_like_added_atom_Å": {"I": 4.65}, "the_surface's_atoms": [{"atoms": "4 Al, bonded to 1 I of the added atoms", "rise_Å": -0.1, "Bader_charge_e": [0.0, 0.24], "change_of_Löwdin_charge_e": 0.07, "back_bonds_an_atom": {"before": 8.0, "kept": 7.2, "broken": 0.8}, "kept_back_bonds": {"to": "Al", "length_Å": [2.841, 2.807], "ICOHP_eV": [-2.01, -2.04], "ICOBI": [0.313, 0.309]}}, {"atoms": "2 lifted Al, bonded to 1 I of the added atoms", "rise_Å": 1.61, "Bader_charge_e": [0.0, null], "change_of_Löwdin_charge_e": 0.12, "back_bonds_an_atom": {"before": 8.0, "kept": 1.0, "broken": 7.0, "new": {"Al": 3.0}}, "kept_back_bonds": {"to": "Al", "length_Å": [2.821, 2.656], "ICOHP_eV": [-2.57, -2.95], "ICOBI": [0.389, 0.495]}}], "broken_back_bonds_in_the_cell": 13}, "levels_eV": {"work_function_before_and_after": {"r²SCAN+rVV10": [4.42, 4.88], "RPBE": [4.24, 4.71], "rev-vdW-DF2": [4.44, 4.92]}, "its_change": {"r²SCAN+rVV10": 0.46, "RPBE": 0.47, "rev-vdW-DF2": 0.48}}, "other_structures": {"others_that_r²SCAN+rVV10_relaxed_to_within_0.01_to_0.2_eV_a_cell": 5, "some_with_other_sites_or_bonds (which needn't be the next lowest)": [{"r²SCAN+rVV10_energy_above_this_one_eV_a_cell": 0.28, "added_atoms": "3 I bonded to 2 Al; 1 I bonded to 1 Al. Broken bonds of the surface's own: 7. New ones: 3."}, {"r²SCAN+rVV10_energy_above_this_one_eV_a_cell": 0.48, "added_atoms": "4 I bonded to 2 Al. Broken bonds of the surface's own: 0."}]}, "structure": {"about": "Relaxed in r²SCAN+rVV10, in Cartesian Å, and without its 48 deepest atoms.", "cell": [[11.281, 0.0, 0.0], [0.0, 11.281, 0.0], [0.0, 0.0, 27.0]], "added": ["I 8.57 2.87 14.15", "I 2.88 5.61 14.14", "I 2.11 0.02 12.11", "I 6.15 11.02 12.07"], "others": ["Al 8.54 2.88 11.66", "Al 2.89 5.67 11.66", "Al 7.07 7.03 10.02", "Al 7.01 4.26 10.02", "Al 1.37 7.10 10.02", "Al 9.86 7.07 10.01", "Al 1.40 4.20 10.01", "Al 9.87 9.83 10.00", "Al 9.93 4.32 9.99", "Al 9.89 1.37 9.98", "Al 7.06 1.44 9.97", "Al 1.34 9.80 9.96", "Al 7.11 9.75 9.94", "Al 1.36 1.49 9.94", "Al 4.31 7.06 9.94", "Al 4.27 4.24 9.93", "Al 2.85 8.48 8.06", "Al 2.82 0.00 8.04", "Al 5.63 2.79 8.03", "Al 5.63 11.27 8.03", "Al 2.84 2.81 8.03", "Al 8.49 11.27 8.02", "Al 11.26 11.27 8.00", "Al 5.64 8.48 8.00", "Al 8.47 5.65 7.98", "Al 2.81 5.65 7.98", "Al 0.01 5.66 7.97", "Al 8.47 2.86 7.96", "Al 5.66 5.65 7.95", "Al 8.49 8.42 7.93", "Al 11.23 2.86 7.93", "Al 11.23 8.44 7.92"]}, "run_times": ["r²SCAN+rVV10 relaxation of the starting surface in our DFT code, with other functionals' single points (80 atoms): 483 s on 16 vCPUs (AMD EPYC).", "r²SCAN+rVV10 relaxations of a gas in our DFT code, with other functionals' single points, 7 runs (1 to 4 atoms): 29 to 1,029 s each on 8 vCPUs (AMD EPYC, Intel Xeon).", "relaxations with the treatment undone, on the learned potential PET-MAD-S (1.6): 20 s on 32 vCPUs (AMD EPYC 9755).", "r²SCAN+rVV10 relaxations of the surfaces that products leave behind, in our DFT code, with other functionals' single points, 2 runs (79 to 82 atoms): 446 to 1,065 s each on 32 vCPUs (Intel Xeon, Intel Xeon 6975P-C).", "basin hopping on the learned potentials PET-MAD-XS and PET-MAD-S (1.6), 2 runs (84 atoms): 752 to 970 s each on 16 vCPUs (AMD EPYC).", "random changes to structures, with no calculation: 5 s on 4 vCPUs (AMD EPYC).", "relaxations with a learned potential, and not DFT, 2 runs (84 atoms): 2 to 20 s each on one shared H100.", "r²SCAN+rVV10 relaxations of a coverage's candidates in our DFT code, with other functionals' single points, 2 runs (84 atoms): 949 to 1,745 s each on 32 vCPUs (AMD EPYC, Intel Xeon)."]}